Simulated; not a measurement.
{"formula": "ZnF2", "space_group": "P4_2/mnm", "property": "relaxed structure and ground state", "method": {"name": "revPBE+D3", "program": "dft", "in_general": "The crystal is relaxed with density functional theory in a plane-wave PAW code, using revPBE+D3, with spin. That is revPBE, a GGA functional, with the D3(BJ) correction for dispersion forces. DFT starts from a learned potential's guess (PET-MAD or PET-OMat) where that lies near the starting structure, and from the starting structure too where the guess goes far. A few collinear magnetic orders are tried wherever a moment survives, and the relaxation keeps the starting symmetry unless such an order lowers it. All this is at 0 K, for perfectly ordered crystals, without zero-point energy, spin–orbit coupling or a Hubbard U."}, "structure": {"cell": {"a": 4.779, "c": 3.191}, "sites": [["Zn", "2a", 0, 0, 0], ["F", "4f", 0.3035, 0.3035, 0]], "relaxed_in": "revPBE+D3", "starting_structure": "a measured one from the Crystallography Open Database", "before_relaxation": {"space_group": "P4_2/mnm", "cell": {"a": 4.704, "c": 3.134}, "sites": [["Zn", "2a", 0, 0, 0], ["F", "4f", 0.3035, 0.3035, 0]]}}, "values": {"volume_Å3_per_atom": 12.15, "density_g_per_cm3": 4.71, "formation_energy_eV_per_atom": -2.171, "band_gap_eV": 3.65, "least_direct_gap_eV": 3.65, "magnetic_order": "none"}, "measured": ["Measured at 293 K: a = 4.704 Å and c = 3.134 Å (O'Toole and Streltsov, Acta Crystallographica B, 2001; COD 2103615). The relaxed volume is 5.1% larger. In the measured cell, the relaxed fractional coordinates put every atom within 0.01 Å of its measured place."], "notes_on_the_results": {"notes": ["Relaxed ZnF₂: space group P4_2/mnm, 6 atoms in the primitive cell, 12.15 Å³ per atom, 4.71 g/cm³", "Neighbours: Zn has 6 F (2 at 2.05 and 4 at 2.08 Å) [ZnF₆ octahedron, angles 80 to 100°]. F has 3 Zn (1 at 2.05 and 2 at 2.08 Å). The shortest Zn–Zn distance is 3.19 Å.", "Formation energy: −2.171 eV per atom, from hcp Zn (space group P6_3/mmc) and F₂ molecules.", "Magnetism: no moments survive from a start with parallel spins.", "Band gap (revPBE+D3): 3.65 eV, direct, at Γ."]}, "run_times": {"this_calculation": ["revPBE+D3 single point, 2 runs (6 atoms): 3 s (128 k-points, spin-polarised) and 8 s (504 k-points) on 4 vCPUs (Intel Xeon).", "revPBE+D3 relaxation (6 atoms, 128 k-points, 5 steps): 5 s on 4 vCPUs (Intel Xeon).", "revPBE+D3 single point with band energies, 2 runs (6 atoms, 175 k-points): 1 s (bands at 17 k-points) and 2 s (bands at 93 k-points) on 4 vCPUs (Intel Xeon).", "s-dftd3, D3 dispersion energies at several volumes (6 atoms): 1 s on 4 vCPUs (AMD EPYC).", "Together these used 80 vCPU-seconds."]}}